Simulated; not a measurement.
{"formula": "C20H18O2", "space_group": "P2_1/c", "property": "Bader charges", "method": {"name": "r²SCAN+rVV10, with Bader's analysis of the density", "program": "our DFT code", "known_error": "In our tests on over 100 crystals, our DFT code's and VASP's mean charges of an element differed by 0.01 e in the median, and by about 0.3 e at most, in perchlorates, where our DFT code's match a calculation with all the electrons."}, "notes": ["Sites are numbered by element in the order of the structure's list, and are given only where an element's atoms differ by 0.05 e or more.", "A Bader charge is not an oxidation state: in a salt it's usually smaller, and in an alloy it also counts how the atoms share the space.", "Our own script averages the atoms' charges, and gives any maximum of the density on a bond between two like atoms of a non-metal or metalloid to those atoms.", "The remaining notes are on the crystal's structure and ground state.", "In a crystal of molecules, the gap in r²SCAN+rVV10 was typically 35 to 45% narrower than by G₀W₀ in our tests."], "values": {"mean_charges_e": {"C": 0.07, "H": 0.05, "O": -1.16}, "charges_of_unlike_sites_e": {"C1": -0.03, "C2": 0.52, "C3": 0.01, "C4": -0.05, "C5": -0.03, "C6": -0.01, "C7": 0.45, "C8": -0.05, "C9": -0.05, "C10": -0.05, "H1": 0.05, "H2": 0.04, "H3": 0.02, "H4": 0.05, "H5": 0.05, "H6": 0.07, "H7": 0.08, "H8": 0.04, "H9": 0.05}, "mean_basin_volumes_Å3": {"C": 10.6, "H": 6.5, "O": 14.0}}, "structure": {"cell": {"a": 5.63, "b": 17.556, "c": 8.615, "beta": 121.39}, "sites": [["C", "4e", 0.0183, 0.163, 0.2928], ["C", "4e", 0.0716, 0.0027, 0.8668], ["C", "4e", 0.0992, 0.0562, 0.1358], ["C", "4e", 0.1126, 0.2181, 0.4279], ["C", "4e", 0.1686, 0.0581, 1.0023], ["C", "4e", 0.205, 0.1154, 0.2786], ["C", "4e", 0.2819, 0.0652, 0.7236], ["C", "4e", 0.3964, 0.2256, 0.5528], ["C", "4e", 0.4158, 0.6791, 0.9615], ["C", "4e", 0.4901, 0.1245, 0.4017], ["H", "4e", 0.0344, 0.7545, 0.0617], ["H", "4e", 0.2024, 0.6558, 0.3033], ["H", "4e", 0.1786, 0.1191, 0.7151], ["H", "4e", 0.1948, 0.685, 0.8646], ["H", "4e", 0.2991, 0.1041, 1.0058], ["H", "4e", 0.2873, 0.0572, 0.6004], ["H", "4e", 0.3627, 0.5877, 0.1076], ["H", "4e", 0.494, 0.0662, 0.842], ["H", "4e", 0.4685, 0.2334, 0.1623], ["O", "4e", 0.128, 0.0025, 0.7312]], "relaxed_in": "r²SCAN+rVV10", "starting_structure": "a measured one from the Crystallography Open Database"}, "ground_state": {"method": "r²SCAN+rVV10", "program": "our DFT code", "energy_above_hull_meV_per_atom": 187, "magnetic_order": "none"}, "notes_on_the_results": {"notes": ["The remaining notes are on the crystal's structure and ground state.", "Its volume ends 8% smaller than in the measured structure from which it began. The calculation leaves out thermal and zero-point expansion."]}, "run_times": {"this_property": ["Our DFT code, r²SCAN+rVV10 single point with Bader charges (80 atoms, 72 k-points): 57 s on 16 vCPUs (Intel Xeon)."]}}